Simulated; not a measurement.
{"material": "Al0.75Sc0.25N with Hf on 6.25% of the cation sites and compensating vacancies on 2.08% of the cation sites, as a (0001) film at +2% biaxial strain", "series": ["Al0.75Sc0.25N with 3 Hf on cation sites and 1 cation vacancy, in a cell of 48 formula units, as a film: the strain changes", "Al0.75Sc0.25N with 3 X on cation sites and 1 cation vacancy, in a cell of 48 formula units, as a film at +2% strain: the element X changes"], "method": "Plane-wave PAW DFT in our DFT code, with static nuclei, in a neutral periodic cell of 48 formula units, Al32Sc12Hf3N48. Structures were searched with the learned potential PET-MAD, which also proposed the steps, and relaxed on r²SCAN+rVV10's forces at the k-point (¼, ¼, ¼). Values in r²SCAN, PBEsol and LDA are each relaxed again in that functional, on its own lattice, and HSE06's are single points on the r²SCAN+rVV10 structures. Energies, gaps and charges are taken on four k-points that include Γ, after a search for lower electronic states, which also tries spin in the main method, and in the others if the gap is narrow. A gap is between the last filled and the first empty level there, a defect's included. The smooth cutoff is centred at 570 eV, or 510 eV in HSE06. The film is a bulk cell with no surfaces, whose plane is held at this strain from the same composition's stress-free wurtzite phase (positive is tensile). Its height is free. The cations are in one fixed quasi-random arrangement. Coordinations are Hoppe's effective ones, with their weighted bond lengths. PET-MAD tried each compensating vacancy or guest anion on each site in turn, separately in each stress-free phase. The layered structure is the wurtzite's own cell, relaxed with each column's mean buckling held at zero, so it needn't be a minimum. Two cells' levels are lined up by the mean electrostatic potential at their N atoms. There is no vibrational, surface or interface energy.", "known_errors": ["The checks against measurements give mean differences, for r²SCAN+rVV10 unless another method is named. Our marks were set beforehand. A value's is in brackets, and changes between compositions or stresses have to be within 50% of their size, with 80% going the right way.", "The lattice constant a, against AlScN and GaScN films: 0.8% off on 13 values (mark 1%); the changes are 31% off; 9 of 9 go the right way. This met our marks.", "The ratio c/a, against AlScN, AlBN, GaScN and ZnMgO films: 0.9% off on 20 values (mark 1.5%); the changes are 33% off; 12 of 12 go the right way. This met our marks.", "The HSE06 gap, against AlScN, AlBN, AlYN and ZnMgO films: 12% off on 13 values (mark 10%); the changes are 39% off; 7 of 8 go the right way. This missed our marks.", "The dopant's share past which rock salt is lower than wurtzite, against where it first appears in films: 33% off on 4 values (mark 25%). This missed our marks. It's 49% against 35 to 40% in AlScN, 37% against 58% in ZnMgO, and 19% against 30% in AlCrN.", "Other dopants weren't checked, nor the effects of vacancies or strain.", "VASP's r²SCAN+rVV10 differs by 1% on 7 energies (of 339 meV per formula unit on average).", "In undoped crystals, on 33 energies (of 350 meV per formula unit on average), the differences from the RPA are 3% for r²SCAN+rVV10, 5% for r²SCAN, 9% for PBEsol, 6% for LDA and 4% for HSE06.", "A doped cell's stress-free phases are searched twice, the second time harder. So a lower form may remain.", "Another quasi-random arrangement of the dopants changed 36 energies between phases by 5% on average, and 27 meV per formula unit at most."], "energy_over_the_wurtzite_phase_meV_per_formula_unit": {"layered hexagonal (held flat)": {"r²SCAN+rVV10": 98.3, "r²SCAN": 107.7, "PBEsol": 64.6, "HSE06": 99.6, "methods_agree_on_the_sign": "yes among these, but the wurtzite phase isn't kept in LDA"}}, "lowest_of_these": {"r²SCAN+rVV10": "wurtzite", "r²SCAN": "wurtzite", "PBEsol": "wurtzite", "HSE06": "wurtzite"}, "changes": {"from": "Al0.75Sc0.25N with Hf on 6.25% of the cation sites and compensating vacancies on 2.08% of the cation sites, as a (0001) film at 0% biaxial strain", "the layered hexagonal (held flat) phase's energy over the wurtzite phase's, in meV per formula unit": {"r²SCAN+rVV10": -98.4, "r²SCAN": -98.0, "PBEsol": -91.2, "HSE06": -96.9, "methods_agree_on_the_sign": "yes among these, but the wurtzite phase isn't kept in LDA"}, "the wurtzite phase's gap, in eV": {"r²SCAN+rVV10": -0.06, "r²SCAN": -0.06, "PBEsol": -0.07, "HSE06": -0.05, "methods_agree_on_the_sign": "yes among these, but the wurtzite phase isn't kept in LDA"}, "the wurtzite phase's last filled and first empty levels, in eV": {"HSE06": [-0.02, -0.07]}}, "phases": {"wurtzite": {"search": "PET-MAD relaxed 17 starts, of which 17 kept this phase, and r²SCAN+rVV10 refined 1.", "r²SCAN+rVV10": {"a_A": 3.339, "c_A": 4.802, "c_over_a": 1.438, "mean_u": 0.4158, "least_and_most_buckling_of_a_column_A": [0.05, 0.52], "volume_per_cation_site_A3": 23.18, "by_element": {"Al": {"coordination": 4.0, "bond_A": 1.916, "bader_charge_e": 2.49}, "Sc": {"coordination": 4.2, "bond_A": 2.11, "bader_charge_e": 1.9}, "Hf": {"coordination": 4.5, "bond_A": 2.099, "bader_charge_e": 2.37}, "N": {"coordination": 3.7, "bond_A": 1.959, "bader_charge_e": -2.29}}, "mean_stress_in_the_plane_GPa": 5.6}, "r²SCAN": {"a_A": 3.342, "c_A": 4.823}, "PBEsol": {"a_A": 3.348, "c_A": 4.755}, "gap_eV": {"r²SCAN+rVV10": 2.8, "r²SCAN": 2.82, "PBEsol": 2.41, "HSE06": 3.64}, "lowest_sites_found": [{"what": "cation vacancy", "bonded_sites": ["N", "N", "N", "N"], "nearest_dopant_A": 3.1}]}, "layered hexagonal (held flat)": {"r²SCAN+rVV10": {"a_A": 3.339, "c_A": 4.402, "c_over_a": 1.318, "mean_u": 0.5, "least_and_most_buckling_of_a_column_A": [0.0, 0.0], "volume_per_cation_site_A3": 21.25, "by_element": {"Al": {"coordination": 4.0, "bond_A": 1.915, "bader_charge_e": 2.52}, "Sc": {"coordination": 4.6, "bond_A": 2.08, "bader_charge_e": 1.87}, "Hf": {"coordination": 4.7, "bond_A": 2.06, "bader_charge_e": 2.34}, "N": {"coordination": 4.0, "bond_A": 1.958, "bader_charge_e": -2.29}}, "mean_stress_in_the_plane_GPa": -10.7}, "r²SCAN": {"a_A": 3.342, "c_A": 4.416}, "PBEsol": {"a_A": 3.348, "c_A": 4.383}, "LDA": {"a_A": 3.323, "c_A": 4.337}, "gap_eV": {"r²SCAN+rVV10": 1.98, "r²SCAN": 2.0, "PBEsol": 1.57, "LDA": 1.52, "HSE06": 2.77}, "last_filled_and_first_empty_levels'_shifts_from_the_wurtzite_phase_eV": {"HSE06": [0.67, -0.2]}}}, "r²SCAN+rVV10_structure_of_the_wurtzite_phase": {"cell_A": [[10.017, 0.0, 0.0], [0.0, 11.567, 0.0], [0.0, 0.0, 9.604]], "fractional_positions": {"Al": "0.9987 0.0040 0.0061; 0.1609 0.2505 0.0038; 0.0002 0.1618 0.2544; 0.1645 0.4057 0.2503; 0.9965 0.0001 0.5059; 0.1516 0.2530 0.5041; 0.9963 0.1639 0.7578; 0.1645 0.4179 0.7568; 0.0007 0.4912 0.0021; 0.1571 0.9221 0.2574; 0.0071 0.4984 0.5032; 0.1589 0.7549 0.5145; 0.9918 0.6680 0.7579; 0.1590 0.9226 0.7533; 0.3301 0.1715 0.2657; 0.5029 0.4056 0.2709; 0.5072 0.2405 0.5022; 0.3328 0.4954 0.0095; 0.5017 0.7554 0.0029; 0.5074 0.9232 0.2604; 0.5110 0.7597 0.5074; 0.5014 0.9152 0.7514; 0.8394 0.2448 0.0078; 0.6670 0.1600 0.2568; 0.6733 0.9978 0.5102; 0.8385 0.2340 0.5030; 0.6741 0.1590 0.7538; 0.8338 0.7573 0.0021; 0.8337 0.9247 0.2598; 0.8319 0.7568 0.5077; 0.6746 0.6797 0.7476; 0.8424 0.9172 0.7526", "Sc": "0.1627 0.7532 0.9775; 0.3285 0.0043 0.0009; 0.4987 0.2526 0.9915; 0.3295 0.9928 0.4868; 0.3252 0.1685 0.7299; 0.5069 0.4191 0.7072; 0.3353 0.6747 0.2405; 0.3272 0.4976 0.4787; 0.3376 0.6667 0.7365; 0.6727 0.9962 0.9902; 0.8273 0.4081 0.2693; 0.6641 0.6694 0.2569", "Hf": "0.0002 0.6690 0.2419; 0.8388 0.4130 0.7152; 0.6678 0.5032 0.9776", "N": "0.9980 0.0021 0.2036; 0.1642 0.2446 0.2036; 0.0015 0.1586 0.4505; 0.1511 0.4083 0.4442; 0.0005 0.0037 0.7023; 0.1403 0.2606 0.7006; 0.9997 0.1661 0.9558; 0.1661 0.4169 0.9569; 0.0075 0.4923 0.2003; 0.1621 0.7660 0.1972; 0.0009 0.6658 0.4579; 0.1446 0.9089 0.4538; 0.0126 0.5114 0.7031; 0.1496 0.7574 0.7199; 0.9820 0.6550 0.9613; 0.1530 0.9281 0.9492; 0.3301 0.0041 0.2311; 0.4998 0.2425 0.2169; 0.3252 0.1761 0.4695; 0.4942 0.3980 0.4678; 0.3304 0.9859 0.7087; 0.5169 0.2367 0.7040; 0.3177 0.1760 0.9476; 0.4886 0.4248 0.9429; 0.3334 0.4850 0.2162; 0.5000 0.7695 0.1997; 0.3319 0.6891 0.4709; 0.5163 0.9192 0.4573; 0.3182 0.4938 0.6959; 0.5153 0.7574 0.7048; 0.3446 0.6597 0.9696; 0.4957 0.9100 0.9473; 0.6690 0.0003 0.2086; 0.8333 0.2343 0.2068; 0.6712 0.1587 0.4551; 0.8580 0.3983 0.4853; 0.6719 0.9952 0.7130; 0.8334 0.2294 0.6997; 0.6813 0.1715 0.9500; 0.8476 0.4037 0.9521; 0.6532 0.4895 0.1992; 0.8371 0.7669 0.2000; 0.6714 0.6924 0.4605; 0.8364 0.9206 0.4581; 0.6798 0.5170 0.7449; 0.8397 0.7554 0.7056; 0.6690 0.6856 0.9584; 0.8523 0.9124 0.9483"}}, "notes_on_the_results": {"doubts": ["In LDA, the wurtzite phase had 1 of its 24 columns turn over. It ended with a mean buckling of 0.34 Å, 2 columns flat, and its atoms 0.14 Å rms sideways from their sites."]}, "run_times": ["one phase's search with PET-MAD, and its r²SCAN+rVV10 relaxations in our DFT code (95 atoms): 389 s on 4 vCPUs (AMD EPYC).", "one phase's search with PET-MAD, and its r²SCAN+rVV10 relaxations in our DFT code (95 atoms): 400 s on 8 vCPUs (AMD EPYC).", "one phase's r²SCAN+rVV10 relaxations in our DFT code as a clamped film, with starts and steps from PET-MAD (95 atoms): 130 s on 8 vCPUs (AMD EPYC).", "one route's r²SCAN+rVV10 relaxations and elastic bands in our DFT code, with starts and steps from PET-MAD (95 atoms): 722 s on 8 vCPUs (AMD EPYC 9755).", "r²SCAN+rVV10 single points in our DFT code, with a search for lower electronic states and Bader charges (95 atoms): 634 s on 8 vCPUs (AMD EPYC 9755).", "the phases, bands and saddle relaxed again in r²SCAN, in our DFT code, with steps from PET-MAD (95 atoms): 460 s on 8 vCPUs (AMD EPYC 9755).", "r²SCAN single points in our DFT code, with a search for lower electronic states (95 atoms): 251 s on 8 vCPUs (AMD EPYC 9755).", "the phases, bands and saddle relaxed again in PBEsol, in our DFT code, with steps from PET-MAD (95 atoms): 173 s on 8 vCPUs (AMD EPYC 9755).", "PBEsol single points in our DFT code, with a search for lower electronic states (95 atoms): 56 s on 8 vCPUs (AMD EPYC 9755).", "the phases, bands and saddle relaxed again in LDA, in our DFT code, with steps from PET-MAD (95 atoms): 107 s on 8 vCPUs (AMD EPYC 9755).", "LDA single points in our DFT code, with a search for lower electronic states (95 atoms): 13 s on 8 vCPUs (AMD EPYC 9755).", "HSE06 single points in our DFT code, with a search for lower electronic states (95 atoms): 29 s on one H100."]}